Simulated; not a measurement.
{"formula": "KInGa2Cl8", "space_group": "P-3m1", "property": "refractive index and optical absorption", "method": {"name": "r²SCAN+rVV10 by independent particles, moved to HSE06's gap, without excitons, local fields, phonons or spin–orbit coupling", "program": "dft", "known_error": "In our tests on 54 crystals with direct gaps over 1.2 eV, it missed the refractive index measured below the gap by 3% on average, while Abbe numbers were about a quarter too high, and absorption near the edge was often only half the measured."}, "notes": ["The onsets rest on HSE06's gap, which is too narrow in such halides, and leave out excitons, which lower a real edge and so take back part of that error. In our tests on five, that gap lay from 1.5 eV under the measured edge of absorption to 0.3 above it.", "The remaining notes are on the crystal's structure and ground state.", "The gap of a halide in r²SCAN+rVV10 is typically 25 to 35% too narrow, by our tests."], "structure": {"cell": {"a": 7.087, "c": 9.698}, "sites": [["K", "1a", 0, 0, 0], ["In", "1b", 0, 0, 0.5], ["Ga", "2d", "1/3", "2/3", 0.3234], ["Cl", "2d", "1/3", "2/3", 0.5455], ["Cl", "6i", 0.167, 0.833, 0.2417]], "relaxed_in": "r²SCAN+rVV10", "starting_structure": "a calculated one from the Alexandria database"}, "values": {"refractive_index_at_long_wavelengths": 1.63, "electronic_permittivity": 2.67, "refractive_index_at_589_nm": 1.66, "refractive_index_at_589_nm_by_polarisation": {"across c": 1.65, "along c": 1.68}, "birefringence_at_long_wavelengths": 0.026, "birefringence_at_589_nm": 0.026, "abbe_number": 30, "onset_of_direct_absorption_at_1_per_μm_eV": 4.95, "onset_above_band_gap_eV": 0.4, "onset_of_direct_absorption_at_10_per_μm_eV": 5.32, "direct_absorption_at_589_nm_per_μm": 0, "efficiency_of_an_ideal_solar_cell_0.5_μm_thick_by_direct_absorption_percent": 0.0}, "ground_state": {"method": "r²SCAN+rVV10", "program": "dft", "energy_above_hull_meV_per_atom": 58, "magnetic_order": "none"}, "notes_on_the_results": {"notes": ["Every transition is moved up by 0.65 eV, which makes the least direct gap 4.91 eV, as in HSE06. The band gap in HSE06 is 4.55 eV, and without phonons nothing is absorbed between the two.", "The transition across r²SCAN+rVV10's least direct gap, at A, is weak: its Kane energy 2|p|²/m is 0.68 eV, as a mean over polarisations (0.00 across c and 2.0 along c). The first transition at that point whose mean Kane energy is 1 eV or more lies 0.97 eV higher.", "Some polarisation reaches 1 per μm at 4.91 eV, and at 5.16 eV all of them do, a spread of 0.24 eV. By axis, it is first reached at 5.16 eV across c and 4.91 eV along c.", "Up to 12 eV, the mean ε₂, smoothed by 0.1 eV, has 6 peaks, of which the lowest in energy and the most prominent are 1.7 at 5.4 eV, 2.0 at 5.9 eV, 3.3 at 6.6 eV and 4.7 at 8.9 eV."]}, "run_times": {"this_property": ["HSE06 single point with band energies (12 atoms, 18 k-points, bands at 2 k-points): 19 s on 16 vCPUs (Intel Xeon).", "r²SCAN+rVV10 single point with independent-particle optics (12 atoms, 48 k-points, 124 bands, k·p interpolation between the k-points): 32 s on 4 vCPUs (Intel Xeon).", "r²SCAN+rVV10 single point with independent-particle optics (12 atoms, 48 k-points, 1 k-point for the optics, 34 empty bands): 22 s on 4 vCPUs (Intel Xeon).", "Together these used 8.7 vCPU-minutes."]}}